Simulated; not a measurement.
{"formula": "NaNd2RuO6", "space_group": "P2_1/c", "property": "infrared spectrum", "method": {"name": "r²SCAN, from the harmonic vibrations at Γ and the Born charges, with those charges from Berry phases, and with the electronic permittivity in HSE06", "program": "our DFT code", "known_error": "In our tests of r²SCAN on 200 measured infrared and Raman lines of 41 crystals, half of the frequencies were within 1.6% and nine in ten within 7%, soft ones worst, but no intensity was compared with a measurement; none of those tests used our PAW files with 4f in the core or was on a magnet."}, "notes": ["By symmetry, the optical modes are 12Ag + 12Bg, seen in Raman spectra alone; and 17Au + 16Bu, seen in infrared spectra alone.", "Only a few kinds of bond are examined in naming a mode's motion, so it may also stretch others.", "The lines are at their harmonic, transverse frequencies. Stability away from Γ wasn't calculated. Intensities are areas, averaged over directions and for a mole of the formula as it's written. A relative one has the largest as 100, and is null where symmetry forbids the line. Brackets give the direction of the field that is absorbed. Only the main shares of the kinetic energy are given.", "The remaining notes are on the crystal's structure and ground state.", "Nd is calculated as trivalent, with its 4f electrons held in the core, so their moment and levels are left out. Its PAW file is pslibrary's, regenerated with an added f projector that was set by agreement with VASP.", "r²SCAN can choose the wrong magnetic order, or give one to a crystal that really has none."], "caution": "Some of these results are doubtful; see the notes after them.", "structure": {"cell": {"a": 5.501, "b": 5.923, "c": 9.564, "beta": 124.15}, "sites": [["Na", "2a", 0, 0, 0], ["Nd", "4e", 0.2266, 0.0725, 0.7472], ["Ru", "2d", 0.5, 0, 0.5], ["O", "4e", 0.1579, 0.1733, 0.4493], ["O", "4e", 0.2689, 0.7193, 0.4342], ["O", "4e", 0.3844, 0.0463, 0.2686]], "relaxed_in": "r²SCAN", "starting_structure": "a measured one from the Crystallography Open Database"}, "values": {"infrared_active_lines": 33, "strongest_line_cm-1": 399, "its_intensity_km_per_mol": 1345, "total_intensity_km_per_mol": 9247, "highest_polar_longitudinal_frequency_cm-1": 694, "lines": [{"frequency_cm-1": 75, "symmetry": "Au (∥ b)", "relative_intensity": 0, "raman_active": false, "kinetic_energy": "Nd 68%, Ru 17%"}, {"frequency_cm-1": 98, "symmetry": "Bg", "relative_intensity": null, "raman_active": true, "kinetic_energy": "Nd 89%"}, {"frequency_cm-1": 99, "symmetry": "Au (∥ b)", "relative_intensity": 0, "raman_active": false, "kinetic_energy": "Nd 86%"}, {"frequency_cm-1": 100, "symmetry": "Ag", "relative_intensity": null, "raman_active": true, "kinetic_energy": "Nd 90%"}, {"frequency_cm-1": 112, "symmetry": "Bu (⊥ b)", "relative_intensity": 0, "raman_active": false, "kinetic_energy": "Nd 65%, Ru 27%"}, {"frequency_cm-1": 126, "symmetry": "Ag", "relative_intensity": null, "raman_active": true, "kinetic_energy": "Nd 95%"}, {"frequency_cm-1": 127, "symmetry": "Bg", "relative_intensity": null, "raman_active": true, "kinetic_energy": "Nd 77%, O 23%"}, {"frequency_cm-1": 127, "symmetry": "Ag", "relative_intensity": null, "raman_active": true, "kinetic_energy": "Nd 85%, O 15%"}, {"frequency_cm-1": 148, "symmetry": "Bu (⊥ b)", "relative_intensity": 33, "raman_active": false, "kinetic_energy": "Nd 38%, O 37%, Ru 20%", "motion": "stretches Nd–O"}, {"frequency_cm-1": 157, "symmetry": "Au (∥ b)", "relative_intensity": 0, "raman_active": false, "kinetic_energy": "Ru 35%, O 29%, Nd 19%"}, {"frequency_cm-1": 160, "symmetry": "Bg", "relative_intensity": null, "raman_active": true, "kinetic_energy": "Nd 94%"}, {"frequency_cm-1": 165, "symmetry": "Bu (⊥ b)", "relative_intensity": 7, "raman_active": false, "kinetic_energy": "Ru 36%, Nd 22%, Na 21%"}, {"frequency_cm-1": 168, "symmetry": "Bu (⊥ b)", "relative_intensity": 31, "raman_active": false, "kinetic_energy": "Nd 39%, O 27%, Ru 26%"}, {"frequency_cm-1": 170, "symmetry": "Au (∥ b)", "relative_intensity": 4, "raman_active": false, "kinetic_energy": "Ru 47%, O 27%", "motion": "shifts RuO₆ groups"}, {"frequency_cm-1": 190, "symmetry": "Au (∥ b)", "relative_intensity": 19, "raman_active": false, "kinetic_energy": "Nd 39%, Ru 36%, O 19%"}, {"frequency_cm-1": 218, "symmetry": "Bg", "relative_intensity": null, "raman_active": true, "kinetic_energy": "O 80%, Nd 20%", "motion": "turns RuO₆ groups"}, {"frequency_cm-1": 231, "symmetry": "Ag", "relative_intensity": null, "raman_active": true, "kinetic_energy": "O 81%, Nd 19%", "motion": "turns RuO₆ groups"}, {"frequency_cm-1": 235, "symmetry": "Au (∥ b)", "relative_intensity": 15, "raman_active": false, "kinetic_energy": "Na 68%, O 21%"}, {"frequency_cm-1": 253, "symmetry": "Au (∥ b)", "relative_intensity": 4, "raman_active": false, "kinetic_energy": "O 61%, Na 34%", "motion": "bends RuO₆ groups"}, {"frequency_cm-1": 253, "symmetry": "Ag", "relative_intensity": null, "raman_active": true, "kinetic_energy": "O 95%", "motion": "turns RuO₆ groups"}, {"frequency_cm-1": 254, "symmetry": "Bu (⊥ b)", "relative_intensity": 6, "raman_active": false, "kinetic_energy": "Na 72%"}, {"frequency_cm-1": 264, "symmetry": "Bu (⊥ b)", "relative_intensity": 16, "raman_active": false, "kinetic_energy": "Na 77%"}, {"frequency_cm-1": 268, "symmetry": "Bg", "relative_intensity": null, "raman_active": true, "kinetic_energy": "O 92%", "motion": "turns RuO₆ groups"}, {"frequency_cm-1": 280, "symmetry": "Au (∥ b)", "relative_intensity": 3, "raman_active": false, "kinetic_energy": "Na 48%, O 36%"}, {"frequency_cm-1": 289, "symmetry": "Bg", "relative_intensity": null, "raman_active": true, "kinetic_energy": "O 95%", "motion": "turns RuO₆ groups"}, {"frequency_cm-1": 289, "symmetry": "Bu (⊥ b)", "relative_intensity": 20, "raman_active": false, "kinetic_energy": "Na 57%, O 36%"}, {"frequency_cm-1": 296, "symmetry": "Ag", "relative_intensity": null, "raman_active": true, "kinetic_energy": "O 97%", "motion": "turns RuO₆ groups"}, {"frequency_cm-1": 299, "symmetry": "Au (∥ b)", "relative_intensity": 1, "raman_active": false, "kinetic_energy": "Na 77%"}, {"frequency_cm-1": 301, "symmetry": "Bu (⊥ b)", "relative_intensity": 8, "raman_active": false, "kinetic_energy": "O 69%, Ru 18%", "motion": "bends RuO₆ groups"}, {"frequency_cm-1": 328, "symmetry": "Au (∥ b)", "relative_intensity": 2, "raman_active": false, "kinetic_energy": "O 86%", "motion": "bends RuO₆ groups"}, {"frequency_cm-1": 337, "symmetry": "Bu (⊥ b)", "relative_intensity": 6, "raman_active": false, "kinetic_energy": "O 71%, Ru 24%", "motion": "bends RuO₆ groups"}, {"frequency_cm-1": 338, "symmetry": "Au (∥ b)", "relative_intensity": 23, "raman_active": false, "kinetic_energy": "O 72%, Ru 16%", "motion": "bends RuO₆ groups"}, {"frequency_cm-1": 353, "symmetry": "Bu (⊥ b)", "relative_intensity": 8, "raman_active": false, "kinetic_energy": "O 51%, Na 33%", "motion": "bends RuO₆ groups"}, {"frequency_cm-1": 377, "symmetry": "Au (∥ b)", "relative_intensity": 24, "raman_active": false, "kinetic_energy": "O 68%, Ru 24%", "motion": "bends RuO₆ groups"}, {"frequency_cm-1": 378, "symmetry": "Ag", "relative_intensity": null, "raman_active": true, "kinetic_energy": "O 99%", "motion": "bends RuO₆ groups"}, {"frequency_cm-1": 385, "symmetry": "Bu (⊥ b)", "relative_intensity": 47, "raman_active": false, "kinetic_energy": "O 83%", "motion": "bends RuO₆ groups"}, {"frequency_cm-1": 393, "symmetry": "Bg", "relative_intensity": null, "raman_active": true, "kinetic_energy": "O 97%", "motion": "bends RuO₆ groups"}, {"frequency_cm-1": 399, "symmetry": "Bu (⊥ b)", "relative_intensity": 100, "raman_active": false, "kinetic_energy": "O 77%, Ru 18%", "motion": "bends RuO₆ groups"}, {"frequency_cm-1": 416, "symmetry": "Ag", "relative_intensity": null, "raman_active": true, "kinetic_energy": "O 99%", "motion": "bends RuO₆ groups"}, {"frequency_cm-1": 436, "symmetry": "Au (∥ b)", "relative_intensity": 45, "raman_active": false, "kinetic_energy": "O 90%", "motion": "bends RuO₆ groups"}, {"frequency_cm-1": 438, "symmetry": "Bg", "relative_intensity": null, "raman_active": true, "kinetic_energy": "O 98%", "motion": "bends RuO₆ groups"}, {"frequency_cm-1": 444, "symmetry": "Au (∥ b)", "relative_intensity": 18, "raman_active": false, "kinetic_energy": "O 89%", "motion": "bends RuO₆ groups"}, {"frequency_cm-1": 445, "symmetry": "Ag", "relative_intensity": null, "raman_active": true, "kinetic_energy": "O 99%", "motion": "bends RuO₆ groups"}, {"frequency_cm-1": 488, "symmetry": "Bg", "relative_intensity": null, "raman_active": true, "kinetic_energy": "O 99%", "motion": "bends RuO₆ groups"}, {"frequency_cm-1": 490, "symmetry": "Bu (⊥ b)", "relative_intensity": 4, "raman_active": false, "kinetic_energy": "O 92%", "motion": "bends RuO₆ groups"}, {"frequency_cm-1": 522, "symmetry": "Bu (⊥ b)", "relative_intensity": 16, "raman_active": false, "kinetic_energy": "O 94%", "motion": "stretches Ru–O antisymmetrically"}, {"frequency_cm-1": 523, "symmetry": "Ag", "relative_intensity": null, "raman_active": true, "kinetic_energy": "O 100%", "motion": "stretches Ru–O antisymmetrically"}, {"frequency_cm-1": 526, "symmetry": "Au (∥ b)", "relative_intensity": 70, "raman_active": false, "kinetic_energy": "O 90%", "motion": "stretches Ru–O antisymmetrically"}, {"frequency_cm-1": 550, "symmetry": "Ag", "relative_intensity": null, "raman_active": true, "kinetic_energy": "O 100%", "motion": "stretches Ru–O antisymmetrically"}, {"frequency_cm-1": 551, "symmetry": "Bu (⊥ b)", "relative_intensity": 94, "raman_active": false, "kinetic_energy": "O 86%", "motion": "stretches Ru–O antisymmetrically"}, {"frequency_cm-1": 557, "symmetry": "Bg", "relative_intensity": null, "raman_active": true, "kinetic_energy": "O 100%", "motion": "stretches Ru–O antisymmetrically"}, {"frequency_cm-1": 564, "symmetry": "Au (∥ b)", "relative_intensity": 7, "raman_active": false, "kinetic_energy": "O 84%", "motion": "stretches Ru–O antisymmetrically"}, {"frequency_cm-1": 569, "symmetry": "Bu (⊥ b)", "relative_intensity": 53, "raman_active": false, "kinetic_energy": "O 83%", "motion": "stretches Ru–O antisymmetrically"}, {"frequency_cm-1": 590, "symmetry": "Bg", "relative_intensity": null, "raman_active": true, "kinetic_energy": "O 99%", "motion": "stretches Ru–O antisymmetrically"}, {"frequency_cm-1": 618, "symmetry": "Au (∥ b)", "relative_intensity": 2, "raman_active": false, "kinetic_energy": "O 81%, Ru 19%", "motion": "stretches Ru–O antisymmetrically"}, {"frequency_cm-1": 676, "symmetry": "Bg", "relative_intensity": null, "raman_active": true, "kinetic_energy": "O 100%", "motion": "stretches Ru–O symmetrically"}, {"frequency_cm-1": 681, "symmetry": "Ag", "relative_intensity": null, "raman_active": true, "kinetic_energy": "O 100%", "motion": "stretches Ru–O symmetrically"}]}, "ground_state": {"method": "r²SCAN", "program": "our DFT code", "energy_above_hull_meV_per_atom": 0, "magnetic_order_without_4f_moments": "antiferromagnetic"}, "notes_on_the_results": {"notes": ["The field's k-mesh was a little too coarse. So HSE06's response is corrected by half of the change that PBEsol+U shows from that mesh to a converged one, since HSE06's electronic permittivity changed by about that share in our tests. Uncorrected, the mean electronic permittivity is 4.67. In our tests HSE06's electronic permittivity was 5% below the measured one in MnO, and 7 to 25% below PBEsol+U's in four oxides.", "The second strongest line, at 551 cm⁻¹, is 94% as strong as the strongest, so a small error could make them change places.", "The Born charges, as means over directions and each element's atoms, are 1.25 for Na, 4.06 for Nd, 5.36 for Ru and −2.45 for O. A line's dipole needn't follow from the mean Born charges, since their principal values run from −4.03 to −1.33 for O.", "The remaining notes are on the crystal's structure and ground state.", "Without a U, the gap in r²SCAN of a compound with moments on an open d shell can be several times too narrow.", "The ground state leaves out spin–orbit coupling, which is strong on Ru, and can change or remove the moments, and with them the order and any gap."]}, "run_times": {"this_property": ["Our DFT code, r²SCAN finite-difference Γ-point phonons with their ground state (20 atoms, 60 k-points, spin-polarised): 55 min on 16 vCPUs (Intel Xeon).", "Our DFT code, r²SCAN single point with Berry-phase polarisation, 31 runs (20 atoms, 120 k-points, spin-polarised): 11 s to 2.2 min each on 16 vCPUs, summing to 19 min.", "Our DFT code, HSE06 single point (20 atoms, 24 k-points, spin-polarised): 3.8 min on 16 vCPUs (Intel Xeon).", "Our DFT code, HSE06 DFPT permittivity and Born charges with their ground state (20 atoms, 24 k-points, spin-polarised): 20 min on 32 vCPUs (Intel Xeon).", "Our DFT code, PBEsol+U single point (20 atoms, 36 k-points, spin-polarised): 33 s on 4 vCPUs (AMD EPYC).", "Our DFT code, PBEsol+U single point (20 atoms, 150 k-points, spin-polarised): 36 s on 16 vCPUs (Intel Xeon).", "Our DFT code, PBEsol+U single point with band energies, 2 runs (20 atoms, 150 k-points, spin-polarised): 17 s (bands at 38 k-points) and 71 s (bands at 147 k-points) on 16 vCPUs.", "Our DFT code, PBEsol+U DFPT permittivity and Born charges with their ground state, 2 runs (20 atoms, spin-polarised): 1.8 min (24 k-points) and 4.4 min (60 k-points, 144-point k-mesh for the field's response in a reduced basis) on 16 vCPUs (Intel Xeon).", "Together these used 34 vCPU-hours."]}}